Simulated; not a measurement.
{"formula": "Ba(O2)3", "space_group": "C2/c", "property": "effective masses", "method": {"name": "r²SCAN without spin–orbit coupling or phonons, as the bare bands' conductivity masses, averaged over each edge's carriers at 300 K", "program": "The DFT code and BoltzTraP2 26.3.1", "known_error": "We have no test on magnets or on bands as narrow as its electrons' and holes', whose masses depend strongly on the functional, and whose real carriers often hop as small polarons."}, "notes": ["A carrier's mass is the harmonic mean over directions.", "The distance to the next band is the least at one k-point, among the states within 0.1 eV of the edge.", "The moments are held in their order, which a real crystal may have lost at 300 K. Another order, even of nearly the same energy, can halve or double a heavy mass.", "Values are capped at 50 mₑ. A heavier mass is only rough, and the interpolation's noise can make it far too light.", "Coordinates of k are in the reciprocal axes of the conventional cell.", "The remaining notes are on the crystal's structure and ground state.", "A crystal with this formula and space group has been made, but this one began from another, predicted structure, and needn't have the same arrangement of atoms.", "Where the moments lie on non-metals, the gap in r²SCAN can be far narrower than a hybrid functional's.", "r²SCAN can choose the wrong magnetic order, or give one to a crystal that really has none."], "caution": "Some of these results are doubtful; see the notes after them.", "values": {"electron_mass_mₑ": 4.8, "electron_masses_by_direction_mₑ": {"along b": 2.2, "along a": 6.1, "normal to the ab plane": "over 50"}, "electron_density_of_states_mass_mₑ": 11, "effective_density_of_conduction_states_at_300_K_per_cm3": 9.4e+20, "conduction_bottom_at": "zone-boundary point k = (0.5, 0.5, 0)", "distance_to_the_next_conduction_band_of_its_spin_eV": 0.43, "hole_mass_mₑ": 5.1, "hole_masses_by_direction_mₑ": {"along b": 3.5, "at 6° from [10−1]": 4.8, "at 8° from [101]": 10}, "hole_density_of_states_mass_mₑ": 5.7, "effective_density_of_valence_states_at_300_K_per_cm3": 3.5e+20, "valence_top_at": "zone-boundary point k = (0.5, 0.5, −0.5)", "distance_to_the_next_valence_band_of_its_spin_eV": 0.18}, "structure": {"cell": {"a": 6.618, "b": 11.213, "c": 6.761, "beta": 93.74}, "sites": [["Ba", "4e", 0, 0.1706, 0.25], ["O", "8f", 0.1763, 0.0403, 0.6212], ["O", "8f", 0.1713, 0.263, 0.9373], ["O", "8f", 0.2099, 0.3762, 0.4281]], "relaxed_in": "r²SCAN", "starting_structure": "a calculated one from the Alexandria database"}, "ground_state": {"method": "r²SCAN", "program": "dft", "energy_above_hull_meV_per_atom": 99, "magnetic_order": "antiferromagnetic", "kind_of_order_is_decided_in_this_method": false}, "notes_on_the_results": {"notes": ["Electrons, whose edge lies at the zone-boundary point k = (0.5, 0.5, 0): 2.17 mₑ along b, 6.10 along a and 150 normal to the ab plane, with a harmonic mean of 4.76. Their density-of-states mass, with all bands and valleys, is 11.2 mₑ. At the edge's own wavevector, the next band of its spin lies 0.53 eV higher. Among the states within 0.1 eV of the edge, that vertical distance falls to about 0.43 eV.", "The gap of these bands, 0.26 eV, is well under HSE06's, 0.65, so their edges may be other states than the real ones, or have other shapes.", "The remaining notes are on the crystal's structure and ground state.", "Started from a learned potential's guess instead, DFT relaxes the crystal into another form, with space group C2/c and 16.90 Å³ per atom, which is 3 meV per atom lower.", "Another structure of this formula, one from the Materials Project in space group Pbca, lies 27 meV per atom below the crystal."]}, "run_times": {"this_property": ["r²SCAN single point with band energies, 5 runs (14 atoms, 180 k-points, spin-polarised): from 27 s (bands at 295 k-points) to 47 s (bands at 320 k-points) on 16 vCPUs (AMD EPYC), summing to 3.0 min.", "BoltzTraP2, band interpolation and Boltzmann transport (14 atoms, 8 bands, 464 irreducible k-points): 15 s on 4 vCPUs (Intel Xeon).", "Together these used 49 vCPU-minutes."]}}